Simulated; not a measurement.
{"formula": "K2Au2ThTe4", "space_group": "C2/m", "property": "electric field gradients and quadrupole couplings", "method": {"name": "r²SCAN+rVV10", "program": "dft", "known_error": "These runs use's own PAW data, which differ from the ground state's."}, "notes": ["The gradients are for atoms at rest. Vzz is the tensor's principal value of largest size. A coupling is the size of eQVzz/h, for the isotope's tabulated quadrupole moment Q (Stone, IAEA, INDC(NDS)-0833, 2021). A site's number counts its element's sites in the structure's order.", "Spin–orbit coupling is left out, which can move the gradients at and beside Au, Th and Te. In our tests it moved some heavy elements' by next to nothing, and Bi's in Bi₂Se₃ by over half.", "We haven't compared a gradient at Th with measurement, so the known error doesn't cover it.", "The remaining notes are on the crystal's structure and ground state.", "Without spin–orbit coupling, a narrow gap in r²SCAN+rVV10 of a compound of Sb, Te, Hg or Tl can be too wide as well as too narrow."], "caution": "The crystal's structure or ground state is in some doubt; see the notes after the results.", "structure": {"cell": {"a": 16.425, "b": 4.518, "c": 8.358, "beta": 110.09}, "sites": [["K", "4i", 0.1363, 0, 0.5879], ["Au", "4i", 0.343, 0, 0.9885], ["Th", "2a", 0, 0, 0], ["Te", "4i", 0.2024, 0, 0.2042], ["Te", "4i", 0.4914, 0, 0.2612]], "relaxed_in": "r²SCAN+rVV10", "starting_structure": "a calculated one from the Alexandria database"}, "values": {"sites": {"K": {"Vzz_1e21_V_per_m2": -0.21, "asymmetry": 0.41, "isotope": "39K", "quadrupole_coupling_size_MHz": 0.304, "highest_NQR_line_MHz": 0.156}, "Au": {"Vzz_1e21_V_per_m2": 30.9, "asymmetry": 0.17, "Vzz_axis": "at 75° to its shortest bond (to Te)", "isotope": "197Au", "quadrupole_coupling_size_MHz": 409, "highest_NQR_line_MHz": 206}, "Th": {"Vzz_1e21_V_per_m2": 14.6, "asymmetry": 0.53, "isotope": "229Th", "quadrupole_coupling_size_MHz": 1095, "highest_NQR_line_MHz": 313}, "Te1": {"Vzz_1e21_V_per_m2": -24.6, "asymmetry": 0.69}, "Te2": {"Vzz_1e21_V_per_m2": 27.3, "asymmetry": 0.21}}}, "ground_state": {"method": "r²SCAN+rVV10", "program": "dft", "energy_above_hull_meV_per_atom": 27, "magnetic_order": "none"}, "notes_on_the_results": {"notes": ["By Löwdin's projections in the DFT code, Au's d orbitals hold 9.75 electrons, and dxy + dx²−y² − (dxz + dyz)/2 − dz² is −0.03, with z along the axis of Vzz. These counts move charge from anions to cations, so they compare only between sites with like neighbours, and to about 0.03 electron. A positive imbalance makes Vzz more positive, but uneven p orbitals, which aren't counted, often outweigh it.", "The gradient at Au is less sure than the known error says. Those of linear gold(I) were 11 to 38% too small, and those of square-planar gold(III) up to 1.9 mm/s off, most of all where the measured one is near zero.", "The remaining notes are on the crystal's structure and ground state.", "The crystal's relaxation moved far from the starting structure."]}, "run_times": {"this_property": ["r²SCAN+rVV10 single point with electric field gradients (9 atoms, 128 k-points): 53 s on 4 vCPUs (Intel Xeon).", "r²SCAN+rVV10 single point (9 atoms, 128 k-points): 25 s on 4 vCPUs (AMD EPYC).", "Together these used 5.2 vCPU-minutes."]}}